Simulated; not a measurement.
{"formula": "Mg7Pd2Ga2", "space_group": "C2/m", "property": "orbital make-up of the electronic states", "method": {"name": "r²SCAN, with Löwdin's projections of the states", "program": "our DFT code", "known_error": "In our tests on 61 crystals, our DFT code and VASP agreed within 0.05 eV on a centre and 1 point on a share nine times in ten, but another choice of orbitals often changes a share by 10 to 60% of itself, and typically moves a centre by 0.1 eV, or by 0.3 for an early metal's d and 0.7 for a metal's p."}, "notes": ["Our DFT code projects the states on free atoms' orbitals, made orthogonal by Löwdin's method, and our own script averages over energy, so counts and shares are approximate.", "A shell's centre is the mean energy of the middle 80% of its filled states, over all its element's atoms, and its marks are the means around their 10% and 90% points. Its count includes its share of the bonds, so a formally empty shell has one too.", "Energies are from the Fermi level, and states are counted down to −12 eV, or −17 for Ga 4s and Ga 4p. A shell may have gaps between its marks, so its centre is a mean and needn't be a level. Weight in a distant band can pull a mark far out, and the centre too.", "Densities of states are of both spins, and are converged to about 5%, except beside narrow peaks and in dips. Those at the Fermi level are averaged over about 0.1 eV, so beside a steep edge they take in its tail."], "caution": "Some of these results are doubtful; see the notes after them.", "values": {"filled_shells": {"Pd 4d": {"electrons_per_atom": 9.6, "centre_eV": -3.51, "lower_mark_eV": -4.4, "upper_mark_eV": -2.4}, "Ga 4s": {"electrons_per_atom": 1.6, "centre_eV": -6.29, "lower_mark_eV": -8.7, "upper_mark_eV": -1.8}, "Ga 4p": {"electrons_per_atom": 3.2, "centre_eV": -2.74, "lower_mark_eV": -5.9, "upper_mark_eV": -0.6}}, "states_at_the_fermi_level_per_eV_per_atom": 0.29, "mean_states_per_eV_per_atom_in_ranges_from_the_fermi_level": {"−1.5 to 0 eV": 0.35, "−0.3 to 0 eV": 0.31, "0 to 0.3 eV": 0.27, "0 to 1.5 eV": 0.29}, "shares_at_the_fermi_level_percent": {"Ga 4p": 31, "Pd 4d": 7, "Ga 4s": 6, "the rest": 57}, "states_at_the_fermi_level_per_eV_per_atom_of_its_element": {"Pd 4d": 0.11, "Ga 4s": 0.09, "Ga 4p": 0.49}}, "structure": {"cell": {"a": 7.18, "b": 8.236, "c": 7.13, "beta": 106.31}, "sites": [["Mg", "2a", 0, 0, 0], ["Mg", "4i", 0.1673, 0, 0.4286], ["Mg", "8j", 0.2023, 0.3133, 0.1785], ["Pd", "4i", 0.3828, 0, 0.1763], ["Ga", "4h", 0, 0.3071, 0.5]], "relaxed_in": "r²SCAN", "starting_structure": "a calculated one from the Alexandria database"}, "ground_state": {"method": "r²SCAN", "program": "our DFT code", "energy_above_hull_meV_per_atom": 5, "magnetic_order": "none"}, "notes_on_the_results": {"notes": ["Within 1.5 eV of the Fermi level the density of states, per eV and atom and averaged over about 0.1 eV, is highest (0.45) at −1.30 eV. Within 1.5 eV of the Fermi level it is lowest (0.23) at +0.30 eV.", "The rest of the states lies in shells that aren't named, such as most elements' outer s, or in no orbital, as between the atoms. At the Fermi level it is so large that the named shells are a poor description. Most metals' empty p shells aren't projected on, so their neighbours' counts and shares take in part of that weight."]}, "run_times": {"this_property": ["Our DFT code, r²SCAN single point with density of states (11 atoms, 245 k-points, 1,690-point k-mesh for the density of states): 39 s on 16 vCPUs (AMD EPYC)."]}}